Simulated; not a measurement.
{"material": "amorphous Si₇₅Y₂₅ oxide", "family": "silicate glasses and oxynitrides", "design": {"base": "Si", "second": "Y", "second_percent": 25, "third": null, "third_percent": 0, "fourth": null, "fourth_percent": 0, "nitrogen": 0}, "nominal_atomic_percent": {"O": 65.22, "Si": 26.09, "Y": 8.7}, "method": "One cell of this glass, which learned potentials quenched from the melt and DFT then relaxed. One cell's values scatter about the glass's. Springs kept the hot anions from pairing. So fast a quench leaves more disorder than a real glass has, and the composition may really crystallise or unmix. VASP then calculated the cells in r²SCAN+rVV10 at one k-point, without spin. A cell counts as relaxed if no force is over 0.15 eV/Å. A learned potential proposes how the ions follow a strain or a field, and directions in which it slides are pinned. That can leave one cell's modulus a fifth too high. The moduli are Voigt's averages, an upper bound. Neighbours are counted within 1.32 times the cation's usual distance to its three nearest anions, and their means are over the cations. The mean bond length averages each kind of bond's median. The formation energy is from the elements' crystals and molecules, whose runs had their own cutoff and k-meshes, with no correction. The electrons' responses are plain r²SCAN's. The spectrum is of independent electrons on a finer mesh, with the empty bands raised by HSE06's shift. Tauc's line is fitted where α is 30,000 to 200,000 per cm, and no gap is given where it ends well below the cells' lowest transitions. The index is at 633 nm, from ε∞ in a finite field, with that spectrum's dispersion.", "check_against_measurements": {"summary": "Against measurements on dense films and bulk glasses of oxides and oxynitrides, this method's mean error, and its root-mean-square error in a change, were: density 1% low and 5% (45 cases); Young's modulus 18% low and 21% (29 cases); index 1% high and 3% (34 cases); dielectric constant κ 3% low and 37% (76 cases); Tauc gap 13% low and 23% (31 cases, and 1 with no value). Over amorphous materials of all sorts, they were 1% high and 2% for 50 bond lengths, and 1% high and 13% for 53 coordination numbers. No formation energy or thermal conductivity was compared.", "properties": {"density": {"bar": "met", "least_change_taken_as_resolved": "12%"}, "Young's modulus": {"bar": "missed, with an error in a change of 21% (23% among films), against a bar of 11% and 64% for predicting no change", "least_change_taken_as_resolved": "26%"}, "refractive index": {"bar": "missed, with an error in a change of 4.1% among films, against a bar of 3.5% and 19% for predicting no change", "least_change_taken_as_resolved": "7%"}, "dielectric constant κ": {"bar": "missed, with an error in a change of 37% (45% among films), against a bar of 15% and 90% for predicting no change", "least_change_taken_as_resolved": "57%"}, "Tauc gap": {"bar": "missed, with an error in a change of 23%, against a bar of 9% and 39% for predicting no change", "least_change_taken_as_resolved": "26%"}, "mean bond length": {"bar": "missed, with an error in a change of 2.7% among films, against a bar of 2% and 22% for predicting no change", "least_change_taken_as_resolved": "4%"}, "mean coordination number": {"bar": "missed, with an error in a change of 13% (15% among films), against a bar of 10% and 69% for predicting no change", "least_change_taken_as_resolved": "17%"}}}, "atoms_in_the_cell": {"O": 64, "Si": 26, "Y": 8}, "density_g_per_cm3": 3.019, "youngs_modulus_gpa": 69.461, "mean_coordination": 4.647, "mean_bond_length_angstrom": 1.875, "formation_energy_ev_per_atom": -3.154, "static_dielectric_constant": 6.868, "refractive_index": 1.606, "tauc_gap_ev": 6.67, "bulk_modulus_gpa": 47.656, "shear_modulus_gpa": 27.628, "electronic_dielectric_constant": 2.542, "hse06_gap_between_levels_at_gamma_ev": 6.086, "failures": [], "structure_from_the_learned_potential": {"cubic_cell_side_angstrom": 11.12, "positions_angstrom": {"O": [[2.986, 6.116, 6.112], [4.647, 9.778, 7.504], [10.887, 10.359, 1.009], [2.583, 9.491, 8.928], [1.427, 8.145, 0.008], [0.551, 9.611, 3.429], [10.746, 2.664, 7.589], [3.979, 2.219, 4.019], [7.534, 5.166, 7.993], [6.535, 6.289, 4.047], [9.136, 0.738, 8.434], [2.296, 4.346, 7.865], [5.792, 6.328, 6.613], [11.094, 1.755, 2.715], [10.249, 2.386, 10.139], [1.751, 1.705, 0.619], [2.121, 3.369, 2.712], [7.334, 8.262, 5.448], [4.233, 2.067, 0.927], [7.974, 7.91, 7.881], [6.278, 1.728, 2.533], [0.256, 3.725, 1.021], [9.987, 7.136, 0.442], [5.029, 8.653, 1.99], [2.501, 6.293, 1.264], [7.666, 4.033, 3.165], [4.89, 4.729, 8.506], [3.263, 1.028, 9.689], [8.886, 2.749, 1.238], [0.082, 5.716, 3.521], [2.285, 10.904, 6.683], [9.71, 8.5, 2.505], [7.557, 8.26, 0.841], [6.029, 1.268, 5.104], [2.425, 8.571, 6.264], [0.382, 1.144, 5.713], [8.419, 6.222, 2.266], [2.294, 3.664, 5.363], [3.384, 10.24, 0.648], [5.456, 8.333, 10.298], [9.888, 9.012, 6.228], [0.404, 5.345, 6.144], [7.368, 6.49, 10.13], [6.071, 3.684, 6.347], [9.71, 6.386, 8.957], [4.605, 10.988, 3.081], [9.376, 4.721, 10.882], [8.887, 1.543, 5.954], [5.758, 11.069, 0.66], [0.643, 0.636, 8.945], [7.732, 10.341, 6.868], [10.27, 3.435, 4.937], [9.002, 5.664, 4.902], [5.835, 6.149, 0.927], [4.195, 1.975, 7.038], [0.716, 5.745, 10.38], [3.098, 6.2, 9.737], [3.085, 3.577, 10.178], [2.464, 7.477, 3.822], [9.278, 10.978, 3.234], [6.754, 1.504, 7.58], [4.051, 4.87, 3.679], [6.551, 2.597, 0.006], [4.68, 7.82, 4.897]], "Si": [[5.787, 1.582, 0.943], [8.34, 8.865, 6.593], [5.198, 1.242, 3.703], [4.649, 10.15, 1.658], [10.557, 5.104, 4.83], [10.03, 3.298, 0.289], [8.103, 0.728, 7.192], [8.115, 6.527, 8.678], [10.393, 2.225, 6.041], [3.067, 9.667, 7.381], [10.468, 1.55, 8.82], [6.396, 7.404, 0.022], [1.964, 4.914, 6.353], [2.009, 6.667, 10.875], [3.374, 4.743, 9.088], [1.033, 2.562, 1.871], [3.113, 2.098, 10.887], [3.155, 3.597, 3.916], [3.123, 7.488, 5.274], [10.276, 6.031, 10.412], [7.927, 5.516, 3.684], [6.128, 7.223, 5.329], [8.842, 7.604, 1.508], [10.374, 10.083, 2.497], [6.045, 4.928, 7.372], [5.667, 2.092, 6.503]], "Y": [[4.326, 6.662, 2.515], [8.986, 1.963, 3.242], [1.437, 10.369, 10.733], [0.514, 10.077, 5.534], [4.652, 10.17, 9.664], [7.307, 4.395, 0.87], [2.19, 1.714, 7.536], [0.838, 7.448, 2.406]]}}, "structure_relaxed_by_dft": {"cubic_cell_side_angstrom": 11.069, "positions_angstrom": {"O": [[2.981, 6.082, 6.106], [4.634, 9.722, 7.452], [10.757, 10.332, 0.949], [2.556, 9.474, 8.871], [1.415, 8.108, 0.005], [0.555, 9.587, 3.349], [10.685, 2.69, 7.578], [3.985, 2.184, 4.039], [7.533, 5.107, 7.916], [6.485, 6.29, 3.995], [9.076, 0.777, 8.456], [2.274, 4.324, 7.87], [5.791, 6.315, 6.564], [11.021, 1.718, 2.729], [10.294, 2.377, 10.145], [1.733, 1.727, 0.632], [2.109, 3.326, 2.76], [7.296, 8.273, 5.379], [4.22, 2.045, 0.965], [7.979, 7.853, 7.794], [6.276, 1.69, 2.528], [0.233, 3.741, 1.105], [9.943, 7.1, 0.42], [5.002, 8.575, 1.973], [2.501, 6.245, 1.251], [7.602, 4.009, 3.166], [4.886, 4.701, 8.445], [3.255, 1.046, 9.658], [8.824, 2.717, 1.242], [0.066, 5.702, 3.503], [2.307, 10.866, 6.604], [9.645, 8.462, 2.487], [7.502, 8.212, 0.815], [6.04, 1.226, 5.095], [2.377, 8.524, 6.237], [0.399, 1.178, 5.704], [8.381, 6.174, 2.237], [2.275, 3.622, 5.393], [3.349, 10.195, 0.654], [5.406, 8.291, 10.217], [9.862, 8.99, 6.135], [0.391, 5.341, 6.135], [7.34, 6.46, 10.043], [6.047, 3.666, 6.266], [9.696, 6.329, 8.886], [4.585, 10.905, 3.084], [9.328, 4.686, 10.83], [8.852, 1.541, 5.949], [5.73, 10.984, 0.66], [0.649, 0.627, 8.873], [7.717, 10.296, 6.877], [10.208, 3.443, 4.921], [8.937, 5.672, 4.892], [5.786, 6.093, 0.881], [4.185, 1.966, 7.01], [0.734, 5.693, 10.328], [3.11, 6.208, 9.671], [3.121, 3.603, 10.191], [2.432, 7.421, 3.802], [9.199, 10.912, 3.241], [6.724, 1.518, 7.574], [4.038, 4.837, 3.722], [6.518, 2.552, 11.046], [4.638, 7.814, 4.88]], "Si": [[5.77, 1.546, 0.941], [8.32, 8.835, 6.525], [5.196, 1.202, 3.702], [4.617, 10.074, 1.654], [10.492, 5.104, 4.818], [9.989, 3.284, 0.329], [8.071, 0.737, 7.192], [8.103, 6.475, 8.599], [10.344, 2.247, 6.03], [3.05, 9.621, 7.328], [10.434, 1.562, 8.804], [6.35, 7.358, 11.053], [1.944, 4.895, 6.359], [2.014, 6.635, 10.816], [3.383, 4.733, 9.058], [1.016, 2.547, 1.908], [3.105, 2.109, 10.863], [3.149, 3.556, 3.953], [3.09, 7.449, 5.251], [10.241, 5.985, 10.351], [7.874, 5.499, 3.663], [6.095, 7.226, 5.282], [8.792, 7.563, 1.483], [10.295, 10.051, 2.454], [6.033, 4.903, 7.302], [5.654, 2.079, 6.471]], "Y": [[4.303, 6.594, 2.503], [8.895, 1.944, 3.257], [1.407, 10.328, 10.674], [0.532, 10.065, 5.451], [4.632, 10.142, 9.601], [7.254, 4.355, 0.855], [2.178, 1.716, 7.471], [0.82, 7.416, 2.38]]}}, "run_times": ["melt and quench on the learned potential PET-MAD-S 1.6 (with VASP's single points, to correct its pressure), 6 runs (98 to 103 atoms): 5,179 to 6,563 s each on 4 vCPUs (AMD EPYC).", "r²SCAN+rVV10 relaxation in VASP, 6 runs (98 to 103 atoms): 454 to 1,474 s each on 16 vCPUs (AMD EPYC, Intel Xeon).", "r²SCAN response to a field in VASP, 4 runs (98 to 103 atoms): 1,644 to 3,008 s each on 16 vCPUs (AMD EPYC, Intel Xeon).", "r²SCAN+rVV10 force constants in VASP, 4 runs (98 to 103 atoms): 457 to 1,155 s each on 16 vCPUs (AMD EPYC, Intel Xeon).", "r²SCAN+rVV10 elastic constants in VASP, 6 runs (98 to 103 atoms): 714 to 1,107 s each on 16 vCPUs (AMD EPYC, Intel Xeon).", "HSE06 levels in VASP, 4 runs (98 to 103 atoms): 197 to 326 s each on 16 vCPUs (AMD EPYC).", "r²SCAN optical spectrum in VASP, 4 runs (98 to 103 atoms): 409 to 1,090 s each on 16 vCPUs (AMD EPYC, Intel Xeon).", "r²SCAN response to a field in VASP (again, by damped steps, as the Born charges had missed their sum rule) (98 atoms): 3,013 s on 16 vCPUs (AMD EPYC)."]}